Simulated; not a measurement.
{"formula": "Tl3AsSe3", "space_group": "R3m", "property": "the elastic constants, and the bulk, shear and Young's moduli", "method": {"name": "small strains, starting from the crystal as relaxed in BLYP", "program": "our DFT code", "run_in": "BLYP", "as_run": ["Our DFT code strained the relaxed crystal, in BLYP."], "by_quantity": ["bulk modulus: BLYP, Hill's mean"], "in_general": "The cell is strained slightly along each independent direction, its atoms are relaxed, and the elastic constants are read from the stresses, in the ground state's own method and magnetic order. The moduli are Hill's means for a dense polycrystal at 0 K. They say how a perfect crystal gives at first, and nothing of when it yields or breaks. Our DFT code, VASP or ABINIT gives the forces and stresses, and our own scripts fit the constants to them. Outside our DFT code they also relax the atoms, and they correct VASP's stress for its cutoff."}, "notes": ["Our DFT code strained the relaxed crystal, in BLYP."], "caution": "Some of these results are doubtful; see the notes after them.", "structure": {"cell": {"a": 10.609, "c": 8.747}, "sites": [["Tl", "9b", 0.1341, 0.8659, 0], ["As", "3a", 0, 0, 0.4792], ["Se", "9b", 0.1227, 0.8773, 0.3647]], "relaxed_in": "BLYP", "starting_structure": "a calculated one from the Materials Project"}, "values": {"bulk_modulus_in_GPa": 2, "shear_modulus_in_GPa": 1, "Young's_modulus_in_GPa": 3}, "notes_on_the_results": {"notes": ["Elastic constants in GPa (atoms relaxed under strains of about 1%, x along a and y in the plane of a and b): C₁₁ = 6.2, C₁₂ = 2.6, C₁₃ = 1.6, C₃₃ = 2.1, C₄₄ = 0.6, C₁₄ = −0.5.", "A polycrystal, by Hill's mean: bulk modulus 2.5 GPa, shear modulus 0.9 GPa, Young's modulus 2.5 GPa, Poisson's ratio 0.33. The crystal is so anisotropic that the mean is only a rough guide, since Reuss's and Voigt's bounds put the bulk modulus between 2.0 and 2.9 GPa and the shear modulus between 0.7 and 1.2 GPa."]}, "run_times": {"this_calculation": ["Our DFT code, BLYP relaxation in a fixed cell for the elastic constants, 5 runs (7 atoms, 80 k-points): from 8 s (1 step) to 86 s (7 steps) on 4 vCPUs (Intel Xeon), summing to 5.1 min."]}}